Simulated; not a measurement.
{"formula": "C17H15ClCuN2O2", "space_group": "P-1", "property": "relaxed structure and formation energy", "method": {"name": "r²SCAN+rVV10", "program": "dft", "known_error": "On molecular and organic crystals with hydrogen in our tests, none with a Hubbard U, it put 14 formation energies 0.1 eV per atom below their measured enthalpies, and made volumes 5% too small, on average. Its competing phases and elements may have used any of our builds. Put on one zero, their energies agreed within 0.13 meV per atom in nine of ten, but about one magnetic run in fifty ended in another state."}, "notes": ["The hull is built from a list of measured and predicted phases of these elements, in the same method. Most of those were relaxed by a learned potential and then loosely by DFT, which in a few left the potential's cell as it was.", "In our tests the cohesive energies of 22 transition metals missed by 0.4 eV per atom on average, and a compound carries its elements' errors in proportion.", "The formation energy leaves out zero-point energy, which matters with so much hydrogen.", "The cohesive energy is relative to free atoms, and not to free molecules.", "An organic compound can lie far above the hull and still keep, since its bonds change only over high barriers.", "The groups are judged by their atoms' distances, and leave out bonds to metals.", "A label such as N1 counts that element's sites, in the structure's order.", "The formation energy is relative to N₂ molecules, H₂ molecules, fcc Cu, graphite, O₂ molecules and Cl₂ molecules.", "Our list of phases has no other structure of this formula, so none was compared.", "r²SCAN binds monovalent Cu in oxides too weakly against divalent Cu and the metal, by about 0.1 eV for each Cu atom in our test against measurement. So it makes Cu₂O unstable against CuO and Cu, though the real one is stable. r²SCAN binds monovalent Cu in halides too weakly against divalent Cu and the metal, by 0.3 to 0.5 eV for each Cu atom in our tests against measurement. So it makes the real CuCl, CuBr and CuI unstable, and halides with less Cu too stable.", "Without a U, the gap in r²SCAN+rVV10 of a compound with moments on an open d shell can be several times too narrow.", "r²SCAN+rVV10 can choose the wrong magnetic order, or give one to a crystal that really has none."], "caution": "Some of these results are doubtful; see the notes after them.", "structure": {"cell": {"a": 7.307, "b": 8.948, "c": 11.867, "alpha": 85.41, "beta": 72.03, "gamma": 84.59}, "sites": [["N", "2i", 0.169, 0.407, 0.2914], ["N", "2i", 0.2639, 0.5691, 0.0894], ["H", "2i", 0.0104, 0.0005, 0.3159], ["H", "2i", 0.035, 0.1261, 0.4941], ["H", "2i", 0.0559, 0.0223, 0.0952], ["H", "2i", 0.1399, 0.179, 0.9043], ["H", "2i", 0.1344, 0.3838, 0.4709], ["H", "2i", 0.2584, 0.4182, 0.7929], ["H", "2i", 0.2747, 0.6159, 0.6202], ["H", "2i", 0.3187, 0.9873, 0.7937], ["H", "2i", 0.359, 0.6765, 0.8018], ["H", "2i", 0.3563, 0.7645, 0.9978], ["H", "2i", 0.3914, 0.7873, 0.6064], ["H", "2i", 0.4568, 0.1186, 0.2473], ["H", "2i", 0.4648, 0.9693, 0.8911], ["H", "2i", 0.4802, 0.9284, 0.423], ["H", "2i", 0.4734, 0.3824, 0.4456], ["Cu", "2i", 0.2457, 0.6198, 0.2553], ["C", "2i", 0.0539, 0.1148, 0.3096], ["C", "2i", 0.0676, 0.1822, 0.4067], ["C", "2i", 0.0971, 0.1366, 0.091], ["C", "2i", 0.1005, 0.1954, 0.1987], ["C", "2i", 0.1246, 0.3294, 0.3949], ["C", "2i", 0.1458, 0.2206, 0.9864], ["C", "2i", 0.1575, 0.3423, 0.1949], ["C", "2i", 0.2047, 0.3695, 0.9808], ["C", "2i", 0.2095, 0.4296, 0.0857], ["C", "2i", 0.2612, 0.4611, 0.8755], ["C", "2i", 0.3154, 0.603, 0.8808], ["C", "2i", 0.3145, 0.6538, 0.9898], ["C", "2i", 0.3631, 0.7158, 0.4441], ["C", "2i", 0.389, 0.6836, 0.5645], ["C", "2i", 0.4209, 0.8503, 0.381], ["C", "2i", 0.4372, 0.8807, 0.2611], ["C", "2i", 0.4662, 0.9803, 0.7988], ["O", "2i", 0.2949, 0.6114, 0.4059], ["O", "2i", 0.3816, 0.7997, 0.1963], ["Cl", "2i", 0.0843, 0.2552, 0.6938]], "relaxed_in": "r²SCAN+rVV10", "before_relaxation": {"source": "a measured one from the Crystallography Open Database", "space_group": "P-1", "cell": {"a": 7.544, "b": 9.035, "c": 11.94, "alpha": 85.64, "beta": 72.33, "gamma": 85.72}, "sites": [["N", "2i", 0.1667, 0.4101, 0.2919], ["N", "2i", 0.2637, 0.5678, 0.0894], ["H", "2i", 0.01, 0.021, 0.3198], ["H", "2i", 0.0371, 0.1341, 0.482], ["H", "2i", 0.0476, 0.043, 0.0966], ["H", "2i", 0.1279, 0.1814, 0.921], ["H", "2i", 0.1302, 0.3778, 0.4626], ["H", "2i", 0.2551, 0.4239, 0.805], ["H", "2i", 0.2958, 0.6294, 0.6087], ["H", "2i", 0.342, 0.9815, 0.7995], ["H", "2i", 0.3561, 0.6597, 0.8116], ["H", "2i", 0.3574, 0.7464, 0.9899], ["H", "2i", 0.3954, 0.783, 0.5942], ["H", "2i", 0.4584, 0.1063, 0.2314], ["H", "2i", 0.4638, 0.9775, 0.8887], ["H", "2i", 0.4691, 0.9233, 0.4126], ["H", "2i", 0.4832, 0.3665, 0.4486], ["Cu", "2i", 0.2445, 0.6224, 0.2553], ["C", "2i", 0.05, 0.1196, 0.3117], ["C", "2i", 0.0653, 0.1866, 0.4072], ["C", "2i", 0.0872, 0.1408, 0.0943], ["C", "2i", 0.0948, 0.1995, 0.2008], ["C", "2i", 0.1226, 0.3326, 0.3951], ["C", "2i", 0.1357, 0.2224, 0.9902], ["C", "2i", 0.1529, 0.344, 0.1965], ["C", "2i", 0.1982, 0.3695, 0.9837], ["C", "2i", 0.2057, 0.43, 0.0865], ["C", "2i", 0.2568, 0.4593, 0.8776], ["C", "2i", 0.3159, 0.5982, 0.8818], ["C", "2i", 0.317, 0.6495, 0.9889], ["C", "2i", 0.3716, 0.7181, 0.4385], ["C", "2i", 0.3971, 0.6884, 0.5587], ["C", "2i", 0.4315, 0.8491, 0.3737], ["C", "2i", 0.4407, 0.88, 0.2562], ["C", "2i", 0.4688, 0.9811, 0.8056], ["O", "2i", 0.2987, 0.6154, 0.4034], ["O", "2i", 0.3805, 0.7992, 0.1943], ["Cl", "2i", 0.0724, 0.2567, 0.6969]]}}, "values": {"formation_energy_eV_per_atom": -0.161, "energy_above_hull_meV_per_atom": 193, "cohesive_energy_eV_per_atom": 5.08, "band_gap_eV": 1.49, "gap_is_direct": true, "least_direct_gap_eV": 1.49, "density_g_per_cm3": 1.71, "volume_Å3_per_atom": 9.65, "magnetic_order": "antiferromagnetic", "kind_of_order_is_decided_in_this_method": false, "net_moment_μB_per_formula_unit": 0.0, "covalent_groups_of_non_metals_per_formula_unit": {"C12H8N2": 1, "C5H7O2": 1}, "dimensions_of_bonding": 0, "is_polar": false, "nearest_neighbours_Å": {"H–C": 1.08, "C–O": 1.27, "N–C": 1.32, "C–C": 1.36, "Cu–O": 1.92, "H–Cl": 2.47}, "neighbours": {"N1 and N2": "2 C at 1.32 to 1.35 Å (119° apart) and 1 Cu at 2.01 to 2.02 Å", "H1, H2, H3, H4, H5, H6, H7, H8, H9, H10, H11, H12, H13, H14 and H15": "1 C at 1.08 to 1.10 Å", "Cu": "2 O at 1.92 and 1.94 Å, 2 N at 2.01 and 2.02 Å and 1 Cl at 2.48 Å [CuO₂N₂Cl square pyramid]", "C1, C2, C3, C6, C10, C11 and C15": "1 H at 1.08 to 1.09 Å and 2 C at 1.36 to 1.43 Å (C–C–C 119 to 124°)", "C4 and C8": "3 C at 1.41 to 1.43 Å", "C5 and C12": "1 H at 1.08 Å, 1 N at 1.32 to 1.33 Å and 1 C at 1.40 Å (N–C–C 122°)", "C7 and C9": "1 N at 1.35 Å and 2 C at 1.41 to 1.42 Å", "C13 and C16": "1 O at 1.27 Å and 2 C at 1.39 to 1.51 Å", "C14 and C17": "3 H at 1.09 to 1.10 Å and 1 C at 1.50 to 1.51 Å", "O1 and O2": "1 C at 1.27 Å and 1 Cu at 1.92 to 1.94 Å (C–O–Cu 124 to 125°)", "Cl": "1 H at 2.47 Å (bonded to another atom) and 1 Cu at 2.48 Å"}, "lowest_mixture_of_other_formulas": [{"formula": "C", "share_of_atoms": 0.421}, {"formula": "NH3·H2O", "space_group": "Pbca", "share_of_atoms": 0.184, "formation_energy_eV_per_atom": -0.675}, {"formula": "NH4Cl", "space_group": "P-43m", "share_of_atoms": 0.158, "formation_energy_eV_per_atom": -0.706, "structure_is_from": "the Materials Project"}, {"formula": "CH4", "space_group": "I-43m", "share_of_atoms": 0.132, "formation_energy_eV_per_atom": -0.258, "structure_is_from": "the Materials Project"}, {"formula": "H2O", "space_group": "R-3", "share_of_atoms": 0.079, "formation_energy_eV_per_atom": -1.067, "structure_is_from": "the Materials Project"}, {"formula": "Cu", "share_of_atoms": 0.026}], "energy_above_that_mixture_meV_per_atom": 193}, "measured": ["Measured at 163 K: a = 7.544 Å, b = 9.035 Å, c = 11.940 Å, α = 85.64°, β = 72.33° and γ = 85.72° (Wong et al., Acta Crystallographica E, 2009; COD 2222931). The relaxed volume is 5.0% smaller. In the measured cell, the relaxed fractional coordinates put every atom but H within 0.10 Å of its measured place, and every H within 0.23 Å. A measured place of H is often rough, above all where it was found with X-rays, which hardly see H and put it too near the atom that it is bonded to."], "notes_on_the_results": {"notes": ["DFT reaches this structure both by itself and after a learned potential has taken the relaxation's first steps. No distortion of lower symmetry was looked for, except any that an order of spins or orbitals brings, so the crystal may be unstable against one.", "The lowest orders that were compared lie within 1 meV per magnetic atom of each other, so in this method the crystal would order only below about 10 K, if at all, unless other pairs of spins couple more strongly.", "The strongest bonds, judged by their lengths, form separate CuC₁₇O₂N₂H₁₅Cl groups, and the shortest contact between those is H–H at 2.21 Å. Between atoms other than H it is C–C at 3.19 Å.", "The magnetic order is undecided, since the lowest states are too close to rank with confidence.", "The band gap is direct, at the zone-boundary point k = (0.5, 0, 0). Here k is in the reciprocal axes of the conventional cell."]}, "run_times": {"relaxation_and_ground_state": ["The learned potential PET-MAD, first guess at the structure, which DFT may not use (76 atoms): 2.0 min on 4 vCPUs (AMD EPYC).", "r²SCAN+rVV10 single point, 23 runs: from 10 s to 69 s (both of those: 76 atoms, 12 k-points, spin-polarised, light settings) on 16 vCPUs, summing to 11 min.", "r²SCAN+rVV10 relaxation, 6 runs (76 atoms, spin-polarised): from 48 s (18 k-points, 2 steps) to 4.0 min (60 k-points, 2 steps) on 16 vCPUs (Intel Xeon), summing to 14 min.", "r²SCAN+rVV10 single point with band energies, 2 runs (76 atoms, 60 k-points, spin-polarised): 5.0 min (bands at 38 k-points) and 6.9 min (bands at 96 k-points) on 16 vCPUs (Intel Xeon).", "Together these used 9.9 vCPU-hours."]}}